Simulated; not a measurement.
{"formula": "Ga2GeTe", "space_group": "I-42d", "property": "Seebeck coefficient against doping and temperature", "of": {"carriers": "electrons"}, "method": {"name": "Boltzmann equation at a constant relaxation time, on HSE06's bands with spin–orbit coupling, as our own script fitted them to its levels and r²SCAN's", "program": "The DFT code and BoltzTraP2 26.3.1", "known_error": "In our tests on 16 doped crystals with gaps under 1 eV in r²SCAN, it missed 66 measured coefficients by 20 μV/K in the median, and nine in ten by under 70."}, "notes": ["BoltzTraP2 interpolated the bands from 221 k-points that symmetry leaves distinct, and misses further points near the edges by about 2 meV.", "Each mass is that of one parabolic band with as many electrons and the same conductivity or Seebeck coefficient.", "The values without an axis are for grains of all orientations side by side.", "While one sign of carrier conducts, the coefficient depends on how the relaxation time changes with energy, and not on its length. The second set of values has scattering in proportion to the density of states, which in doped crystals missed measurements by more, nearly always falling short, and sometimes had the wrong sign.", "Doping only moves the Fermi level in the static crystal's bands, which is crude at 10²¹ per cm³. Phonon drag and polarons are left out, and whether the crystal can be so doped or so heated isn't calculated.", "The remaining notes are on the crystal's structure and ground state.", "Without spin–orbit coupling, a narrow gap in r²SCAN+rVV10 of a compound of Sb, Te, Hg or Tl can be too wide as well as too narrow.", "With spin–orbit coupling a gap in r²SCAN+rVV10 is usually too narrow, so it needn't be nearer the real one than the gap without."], "values": {"net_doping_per_cm3": [1e+18, 1e+19, 1e+20, 1e+21], "seebeck_coefficient_microvolt_per_K": {"300 K": [-226, -179, -88, -38], "600 K": [-469, -302, -161, -73], "900 K": [-583, -393, -223, -103]}, "seebeck_coefficient_with_scattering_by_density_of_states_microvolt_per_K": {"300 K": [-105, 26, -36, -8], "600 K": [-250, -79, -22, -7], "900 K": [-358, -170, -44, -12]}, "seebeck_coefficient_by_axis_microvolt_per_K": {"a": {"300 K": [-224, -178, -87, -38], "600 K": [-468, -302, -162, -74], "900 K": [-584, -394, -225, -105]}, "c": {"300 K": [-228, -182, -89, -37], "600 K": [-472, -304, -160, -70], "900 K": [-581, -391, -219, -98]}}, "conductivity_over_relaxation_time_1e18_per_ohm_m_s": {"300 K": [0.34, 2.3, 18, 110], "600 K": [0.21, 1.9, 16, 110], "900 K": [0.17, 1.6, 15, 100]}, "conductivity_over_relaxation_time_by_axis_1e18_per_ohm_m_s": {"a": {"300 K": [0.35, 2.4, 18, 120], "600 K": [0.22, 2.0, 17, 120], "900 K": [0.17, 1.7, 15, 110]}, "c": {"300 K": [0.31, 2.2, 17, 100], "600 K": [0.2, 1.8, 16, 100], "900 K": [0.16, 1.5, 14, 95]}}, "undoped_seebeck_coefficient_microvolt_per_K": {"600 K": -539, "900 K": -364}, "undoped_seebeck_coefficient_with_scattering_by_density_of_states_microvolt_per_K": {"600 K": -800, "900 K": -503}, "undoped_seebeck_coefficient_by_axis_microvolt_per_K": {"a": {"600 K": -536, "900 K": -363}, "c": {"600 K": -547, "900 K": -364}}, "undoped_conductivity_over_relaxation_time_1e18_per_ohm_m_s": {"600 K": 0.00016, "900 K": 0.011}, "undoped_conductivity_over_relaxation_time_by_axis_1e18_per_ohm_m_s": {"a": {"600 K": 0.00016, "900 K": 0.011}, "c": {"600 K": 0.00015, "900 K": 0.0099}}, "undoped_carriers_of_each_sign_per_cm3": {"600 K": 560000000000000.0, "900 K": 4.6e+16}, "fermi_level_above_the_conduction_band_bottom_eV": {"300 K": [0.03, 0.12, 0.23, 0.48], "600 K": [-0.08, 0.05, 0.2, 0.47], "900 K": [-0.23, -0.05, 0.16, 0.45]}, "conductivity_mass_in_electron_masses": {"300 K": [0.083, 0.12, 0.16, 0.25], "600 K": [0.13, 0.15, 0.17, 0.26], "900 K": [0.17, 0.17, 0.19, 0.27]}, "seebeck_mass_in_electron_masses": {"300 K": [0.12, 0.37, 0.67, 1.3], "600 K": [0.41, 0.52, 0.73, 1.2], "900 K": [0.67, 0.71, 0.84, 1.2]}, "highest_power_factor_over_relaxation_time_1e10_W_per_m_K2_s": {"300 K": 17, "600 K": 58, "900 K": 110}, "doping_at_that_power_factor_per_cm3": {"300 K": 7e+20, "600 K": 9e+20, "900 K": 9e+20}, "seebeck_coefficient_at_that_power_factor_microvolt_per_K": {"300 K": -43, "600 K": -76, "900 K": -106}, "with_a_coefficient_of_at_least_100_microvolt_per_K": {"highest_power_factor_over_relaxation_time_1e10_W_per_m_K2_s": {"300 K": 14, "600 K": 53}, "doping_at_that_power_factor_per_cm3": {"300 K": 7e+19, "600 K": 4e+20}, "seebeck_coefficient_at_that_power_factor_microvolt_per_K": {"300 K": -106, "600 K": -101}}, "gap_of_these_bands_eV": 1.0}, "structure": {"cell": {"a": 5.934, "c": 11.879}, "sites": [["Ga", "8d", 0.2056, 0.25, 0.125], ["Ge", "4a", 0, 0, 0], ["Te", "4b", 0, 0, 0.5]], "relaxed_in": "r²SCAN+rVV10", "starting_structure": "a calculated one from the Alexandria database"}, "ground_state": {"method": "r²SCAN+rVV10", "program": "dft", "energy_above_hull_meV_per_atom": 0, "magnetic_order": "none"}, "notes_on_the_results": {"notes": ["The bands are r²SCAN's, corrected by a fit to HSE06's own levels at 41 k-points. Near the edges the fit misses a point that is left out of it by about 4 meV, on average.", "The bands have a gap of 1.00 eV, against a gap of 0.62 eV in r²SCAN with spin–orbit coupling.", "Within 0.3 eV of their bottom, the conduction bands have minima at Γ (one valley) and at the zone-boundary point k = (0.5, 0.5, 0) (2 valleys, shared by 2 bands, 0.13 eV higher). Here k is in the reciprocal axes of the conventional cell. Valleys with a barrier of under 15 meV between them count as one.", "The undoped values hang on the gap, and the coefficient above all on the assumption that electrons and holes have the same relaxation time. At 600 and 900 K they hold only for a perfect crystal, since a real one's defects can outnumber so few carriers. At 300 K the gap is too wide for the sums to give them.", "The highest power factor is sought among the dopings of 10¹⁷ to 10²¹ per cm³ that give the coefficient the carriers' own sign, and leave the Fermi level within 0.5 eV of the gap. At 300 and 600 K its coefficient is under 100 μV/K in size, so the carriers' own conduction of heat would leave a poor thermoelectric."]}, "run_times": {"this_property": ["r²SCAN single point, 2 runs (8 atoms): 12 s (75 k-points) and 16 s (200 k-points) on 4 vCPUs (Intel Xeon).", "r²SCAN single point with band energies, 2 runs (8 atoms, 147 k-points): 22 s (bands at 70 k-points) and 23 s (bands at 3 k-points) on 4 vCPUs (Intel Xeon).", "r²SCAN+SOC single point with band energies, 7 runs (8 atoms, 5×5×5 k-mesh): from 8 s (bands at 4 k-points) to 69 s (bands at 93 k-points) on 16 vCPUs, summing to 2.5 min.", "Gaussian-process model of a hybrid's correction to the bands, 3 runs: 1 to 2 s each on 4 vCPUs (Intel Xeon), summing to 4 s.", "HSE06+SOC single point with band energies, 2 runs (8 atoms, 16 k-points, light settings): 3.2 min (bands at 20 k-points) and 3.4 min (bands at 16 k-points) on 16 vCPUs (AMD EPYC).", "BoltzTraP2, band interpolation and Boltzmann transport (8 atoms, 18 bands, 221 irreducible k-points): 11 s on 4 vCPUs (Intel Xeon).", "BoltzTraP2, band interpolation and search for valleys (8 atoms, 18 bands, 221 irreducible k-points): 10 s on 4 vCPUs (Intel Xeon).", "Together these used 2.5 vCPU-hours."]}}